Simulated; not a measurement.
{"formula": "C15H17ClN2", "space_group": "P-1", "property": "orbital make-up of the electronic states", "method": {"name": "r²SCAN+rVV10, with Löwdin's projections of the states", "program": "our DFT code", "known_error": "In our tests on 61 crystals, our DFT code and VASP agreed within 0.05 eV on a centre and 1 point on a share nine times in ten, but another choice of orbitals often changes a share by 10 to 60% of itself, and typically moves a centre by 0.1 eV, or by 0.3 for an early metal's d and 0.7 for a metal's p."}, "notes": ["Our DFT code projects the states on free atoms' orbitals, made orthogonal by Löwdin's method, and our own script averages over energy, so counts and shares are approximate.", "A shell's centre is the mean energy of the middle 80% of its filled states, over all its element's atoms, and its marks are the means around their 10% and 90% points. Its count includes its share of the bonds, so a formally empty shell has one too.", "What a shell has below the lowest energy that is counted, as in the 2s bands of N, O and F, is left out, so its count can be short.", "Energies are from the valence-band top, and states are counted down to −12 eV. A shell may have gaps between its marks, so its centre is a mean and needn't be a level. Weight in a distant band can pull a mark far out, and the centre too.", "The shares of the highest filled and the lowest empty state are means over any states that are degenerate with them. Those within 0.3 eV can differ, since a flatter band nearby can outweigh that state.", "The rest of the states lies in shells that aren't named, such as most elements' outer s, or in no orbital, as between the atoms.", "The remaining notes are on the crystal's structure and ground state.", "In a crystal of molecules, the gap in r²SCAN+rVV10 was typically 35 to 45% narrower than by G₀W₀ in our tests."], "structure": {"cell": {"a": 7.403, "b": 8.881, "c": 9.925, "alpha": 94.34, "beta": 97.01, "gamma": 104.07}, "sites": [["C", "2i", 0.005, 0.2191, 0.0828], ["C", "2i", -0.003, 0.0474, 0.716], ["C", "2i", 0.0341, 0.8001, 0.7692], ["C", "2i", 0.0488, 0.2041, 0.6942], ["C", "2i", 0.1326, 0.969, 0.7606], ["C", "2i", 0.1356, 0.6834, 0.715], ["C", "2i", 0.1551, 0.2107, 0.3245], ["C", "2i", 0.1566, 0.364, 0.0696], ["C", "2i", 0.2397, 0.2812, 0.7213], ["C", "2i", 0.3225, 0.0155, 0.4029], ["C", "2i", 0.3231, 0.4867, 0.3683], ["C", "2i", 0.3205, 0.0479, 0.7908], ["C", "2i", 0.3271, 0.3373, 0.2989], ["C", "2i", 0.3413, 0.3484, 0.1465], ["C", "2i", 0.3742, 0.2059, 0.7706], ["H", "2i", 0.0549, 0.7359, 0.3439], ["H", "2i", 0.0466, 0.1169, 0.0421], ["H", "2i", 0.059, 0.5631, 0.7214], ["H", "2i", 0.121, 0.4695, 0.11], ["H", "2i", 0.1318, 0.234, 0.4308], ["H", "2i", 0.1518, 0.6964, 0.6084], ["H", "2i", 0.1691, 0.3732, 0.9621], ["H", "2i", 0.2752, 0.7028, 0.7739], ["H", "2i", 0.2815, 0.016, 0.5058], ["H", "2i", 0.2833, 0.4024, 0.7016], ["H", "2i", 0.3409, 0.9007, 0.3712], ["H", "2i", 0.3738, 0.2418, 0.105], ["H", "2i", 0.426, 0.9885, 0.8269], ["H", "2i", 0.458, 0.0998, 0.4076], ["H", "2i", 0.4539, 0.3112, 0.3504], ["H", "2i", 0.4578, 0.4465, 0.1341], ["H", "2i", 0.5215, 0.2681, 0.7892], ["N", "2i", 0.1829, 0.0531, 0.3048], ["N", "2i", 0.3215, 0.6053, 0.4239], ["Cl", "2i", 0.2119, 0.7854, 0.0264]], "relaxed_in": "r²SCAN+rVV10", "starting_structure": "a measured one from the Crystallography Open Database"}, "values": {"filled_shells": {"C 2p": {"electrons_per_atom": 2.8, "centre_eV": -5.54, "lower_mark_eV": -9.5, "upper_mark_eV": -2.4}, "H 1s": {"electrons_per_atom": 0.7, "centre_eV": -5.86, "lower_mark_eV": -10.0, "upper_mark_eV": -3.3}, "N 2p": {"electrons_per_atom": 3.4, "centre_eV": -4.57, "lower_mark_eV": -8.0, "upper_mark_eV": -1.2}, "Cl 3p": {"electrons_per_atom": 5.1, "centre_eV": -3.29, "lower_mark_eV": -6.5, "upper_mark_eV": -2.2}}, "shares_within_0.3_eV_of_the_valence_band_top_percent": {"C 2p": 51, "N 2p": 36, "H 1s": 8, "Cl 3p": 1, "the rest": 4}, "shares_within_0.3_eV_of_the_conduction_band_bottom_percent": {"C 2p": 86, "H 1s": 2, "N 2p": 1, "Cl 3p": 1, "the rest": 10}, "shares_of_the_highest_filled_state_percent": {"C 2p": 49, "N 2p": 38, "H 1s": 8, "Cl 3p": 1, "the rest": 4}, "shares_of_the_lowest_empty_state_percent": {"C 2p": 86, "H 1s": 3, "the rest": 10}}, "ground_state": {"method": "r²SCAN+rVV10", "program": "our DFT code", "energy_above_hull_meV_per_atom": 191, "magnetic_order": "none"}, "notes_on_the_results": {"notes": ["The remaining notes are on the crystal's structure and ground state.", "Its volume ends 5% smaller than in the measured structure from which it began. The calculation leaves out thermal and zero-point expansion."]}, "run_times": {"this_property": ["Our DFT code, r²SCAN+rVV10 single point with density of states (70 atoms, 36 k-points, 336-point k-mesh for the density of states): 1.8 min on 16 vCPUs (AMD EPYC)."]}}